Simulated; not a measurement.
{"formula": "PtSe", "space_group": "P4_2/mmc", "property": "Seebeck coefficient against doping and temperature", "of": {"carriers": "holes"}, "method": {"name": "Boltzmann equation at a constant relaxation time, on r²SCAN's bands with spin–orbit coupling", "program": "The DFT code and BoltzTraP2 26.3.1", "known_error": "In our tests on 18 doped crystals with gaps under 1 eV in r²SCAN, it missed 76 measured coefficients by 24 μV/K in the median, and nine in ten by under 100."}, "notes": ["BoltzTraP2 interpolated the bands from 357 k-points that symmetry leaves distinct, and misses further points near the edges by about 1 meV.", "Each mass is that of one parabolic band with as many holes and the same conductivity or Seebeck coefficient. Those are of the holes alone, and count the undoped crystal's own among them.", "The values without an axis are for grains of all orientations side by side.", "While one sign of carrier conducts, the coefficient depends on how the relaxation time changes with energy, and not on its length. The second set of values has scattering in proportion to the density of states, which in doped crystals missed measurements by more, nearly always falling short, and sometimes had the wrong sign.", "Doping only moves the Fermi level in the static crystal's bands, which is crude at 10²¹ per cm³. Phonon drag and polarons are left out, and whether the crystal can be so doped or so heated isn't calculated.", "The remaining notes are on the crystal's structure and ground state.", "The ground state's two gaps alone don't show whether spin–orbit coupling has inverted the bands."], "caution": "Some of these results are doubtful; see the notes after them.", "values": {"net_doping_per_cm3": [1e+18, 1e+19, 1e+20, 1e+21], "seebeck_coefficient_microvolt_per_K": {"300 K": [597, 444, 253, 99], "600 K": [78, 242, 337, 163], "900 K": [31, 63, 264, 204]}, "seebeck_coefficient_with_scattering_by_density_of_states_microvolt_per_K": {"300 K": [298, 373, 188, 56], "600 K": [-257, -212, 205, 111], "900 K": [-200, -199, -119, 134]}, "seebeck_coefficient_by_axis_microvolt_per_K": {"a": {"300 K": [591, 460, 270, 116], "600 K": [34, 210, 357, 183], "900 K": [15, 48, 267, 223]}, "c": {"300 K": [601, 434, 241, 84], "600 K": [129, 274, 319, 142], "900 K": [52, 82, 259, 182]}}, "conductivity_over_relaxation_time_1e18_per_ohm_m_s": {"300 K": [0.043, 0.4, 3.9, 33], "600 K": [0.63, 0.7, 3.3, 29], "900 K": [2.8, 2.7, 3.8, 26]}, "conductivity_over_relaxation_time_by_axis_1e18_per_ohm_m_s": {"a": {"300 K": [0.026, 0.24, 2.3, 24], "600 K": [0.5, 0.53, 2.3, 23], "900 K": [2.3, 2.3, 3.1, 22]}, "c": {"300 K": [0.076, 0.72, 7.0, 52], "600 K": [0.89, 1.0, 5.2, 43], "900 K": [3.6, 3.6, 5.4, 35]}}, "undoped_seebeck_coefficient_microvolt_per_K": {"300 K": 109, "600 K": 57, "900 K": 28}, "undoped_seebeck_coefficient_with_scattering_by_density_of_states_microvolt_per_K": {"300 K": -421, "600 K": -259, "900 K": -200}, "undoped_seebeck_coefficient_by_axis_microvolt_per_K": {"a": {"300 K": -26, "600 K": 13, "900 K": 12}, "c": {"300 K": 240, "600 K": 108, "900 K": 48}}, "undoped_conductivity_over_relaxation_time_1e18_per_ohm_m_s": {"300 K": 0.014, "600 K": 0.63, "900 K": 2.8}, "undoped_conductivity_over_relaxation_time_by_axis_1e18_per_ohm_m_s": {"a": {"300 K": 0.011, "600 K": 0.51, "900 K": 2.3}, "c": {"300 K": 0.022, "600 K": 0.88, "900 K": 3.6}}, "undoped_carriers_of_each_sign_per_cm3": {"300 K": 1.8e+17, "600 K": 8.8e+18, "900 K": 4.1e+19}, "fermi_level_below_the_valence_band_top_eV": {"300 K": [-0.13, -0.07, 0.0, 0.1], "600 K": [-0.2, -0.18, -0.08, 0.07], "900 K": [-0.24, -0.23, -0.16, 0.03]}, "conductivity_mass_in_electron_masses": {"300 K": [0.71, 0.71, 0.72, 0.85], "600 K": [0.86, 0.86, 0.87, 0.96], "900 K": [1.0, 1.0, 1.0, 1.1]}, "seebeck_mass_in_electron_masses": {"300 K": [3.2, 3.2, 3.2, 3.6], "600 K": [3.4, 3.4, 3.4, 3.5], "900 K": [3.4, 3.4, 3.4, 3.4]}, "highest_power_factor_over_relaxation_time_1e10_W_per_m_K2_s": {"300 K": 34, "600 K": 78, "900 K": 110}, "doping_at_that_power_factor_per_cm3": {"300 K": 6e+20, "600 K": 1e+21, "900 K": 1e+21}, "seebeck_coefficient_at_that_power_factor_microvolt_per_K": {"300 K": 132, "600 K": 163, "900 K": 204}, "gap_of_these_bands_eV": 0.29}, "structure": {"cell": {"a": 3.669, "c": 6.432}, "sites": [["Pt", "2c", 0, 0.5, 0], ["Se", "2e", 0, 0, 0.25]], "relaxed_in": "r²SCAN", "starting_structure": "a calculated one, made by putting other elements into a structure from the Materials Project or the Crystallography Open Database and relaxing it with the learned potential PET-OMat"}, "ground_state": {"method": "r²SCAN", "program": "dft", "energy_above_hull_meV_per_atom": 17, "magnetic_order": "none"}, "notes_on_the_results": {"notes": ["The undoped crystal's own electrons and holes change the coefficient by 10 μV/K or more up to 10¹⁸ per cm³ at 300 K, up to 10¹⁹ at 600 K and up to 10²⁰ at 900 K, and the second set's often at heavier doping and lower temperature too. Those values hang on the gap, and on giving electrons and holes the same relaxation time. r²SCAN usually makes a gap too narrow. HSE06 gives these bands a gap of 1.07 eV.", "The bands have a gap of 0.29 eV, against a gap of 0.20 eV without spin–orbit coupling.", "Within 0.3 eV of their top, the valence bands have maxima at M (one valley), at a point near k = (0.07, 0.06, 0.5) (one valley, 0.01 eV lower), at X (2 valleys, 0.03 eV lower), at M (one valley, 0.23 eV lower) and further off at other points. Here k is in the reciprocal axes of the conventional cell. Valleys with a barrier of under 15 meV between them count as one.", "The undoped values hang on the gap, and the coefficient above all on the assumption that electrons and holes have the same relaxation time. At 300, 600 and 900 K the two sets disagree even in its sign, so the bands alone don't settle it.", "The highest power factor is sought among the dopings of 10¹⁷ to 10²¹ per cm³ that give the coefficient the carriers' own sign, and leave the Fermi level within 0.5 eV of the gap. At 600 and 900 K it is still rising at one of those limits.", "The remaining notes are on the crystal's structure and ground state.", "In r²SCAN, a gap as narrow as this crystal's is often half the real one, or less."]}, "run_times": {"this_property": ["r²SCAN+SOC single point with band energies, 2 runs (4 atoms, 192 k-points): 9 s (bands at 3 k-points) and 15 s (bands at 50 k-points) on 4 vCPUs (AMD EPYC).", "r²SCAN+SOC single point with band energies, 2 runs (4 atoms, 192 k-points): 9 s (bands at 138 k-points) and 13 s (bands at 202 k-points) on 16 vCPUs (AMD EPYC).", "BoltzTraP2, band interpolation and Boltzmann transport (4 atoms, 5 bands, 357 irreducible k-points): 21 s on 4 vCPUs (AMD EPYC).", "BoltzTraP2, band interpolation and search for valleys (4 atoms, 5 bands, 357 irreducible k-points): 18 s on 4 vCPUs (AMD EPYC).", "Together these used 10 vCPU-minutes."]}}